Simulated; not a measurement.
{"formula": "MnNb3(PO4)6", "space_group": "P1", "property": "electric field gradients and quadrupole couplings", "method": {"name": "r²SCAN+U (U = 1.7 eV on Mn)", "program": "dft", "known_error": "In our tests on 74 crystals, none a known magnet or with a U, 83 quadrupole couplings lay typically 10% from the measured ones, but small ones can be far off, and in four salts with nearly degenerate d orbitals Fe's Mössbauer splittings were mostly 1.6 to 3 times too large."}, "notes": ["The gradients are for atoms at rest. Vzz is the tensor's principal value of largest size. A coupling is the size of eQVzz/h, for the isotope's tabulated quadrupole moment Q (Stone, IAEA, INDC(NDS)-0833, 2021). A site's number counts its element's sites in the structure's order.", "The gradients are those of the magnetic state, whose order, uneven filling of the orbitals or slight distortion can give a site a gradient or an asymmetry that the structure's symmetry forbids. Where it makes a site's atoms differ, the largest is given. An NQR line leaves out the hyperfine field of that order, which would split it.", "The remaining notes are on the crystal's structure and ground state.", "In our tests on oxides, the gap in r²SCAN with a U missed measured ones by 0.5 eV on average, and was about as often too wide as too narrow.", "r²SCAN+U can choose the wrong magnetic order, or give one to a crystal that really has none.", "With a U, an order of the d orbitals can distort a crystal far more than it really does."], "caution": "The crystal's structure or ground state is in some doubt; see the notes after the results.", "structure": {"cell": {"a": 8.58, "b": 8.626, "c": 8.874, "alpha": 90.77, "beta": 118.07, "gamma": 119.61}, "sites": [["Mn", "1a", 0, 0, 0], ["Nb", "1a", 0.4242, 0.7113, 0.1406], ["Nb", "1a", 0.4297, 0.2137, 0.6488], ["Nb", "1a", 0.9934, 0.4965, 0.4933], ["P", "1a", 0.2044, 0.8231, 0.3159], ["P", "1a", 0.2052, 0.89, 0.8239], ["P", "1a", 0.488, 0.3802, 0.3121], ["P", "1a", 0.4962, 0.6112, 0.8166], ["P", "1a", 0.9314, 0.1048, 0.309], ["P", "1a", 0.9306, 0.3211, 0.8225], ["O", "1a", 0.0431, 0.8922, 0.847], ["O", "1a", 0.0477, 0.841, 0.1594], ["O", "1a", 0.0811, 0.6387, 0.3489], ["O", "1a", 0.0855, 0.729, 0.6525], ["O", "1a", 0.1148, 0.5042, 0.9843], ["O", "1a", 0.1264, 0.1361, 0.4817], ["O", "1a", 0.285, 0.5591, 0.6463], ["O", "1a", 0.3187, 0.2072, 0.1517], ["O", "1a", 0.3443, 0.0738, 0.7972], ["O", "1a", 0.3451, 0.9858, 0.4925], ["O", "1a", 0.3604, 0.864, 0.9841], ["O", "1a", 0.3639, 0.8117, 0.2875], ["O", "1a", 0.4682, 0.6111, 0.9764], ["O", "1a", 0.4705, 0.55, 0.2837], ["O", "1a", 0.4941, 0.3523, 0.4853], ["O", "1a", 0.5109, 0.4418, 0.7918], ["O", "1a", 0.6808, 0.7918, 0.8428], ["O", "1a", 0.7093, 0.4441, 0.349], ["O", "1a", 0.7195, 0.2787, 0.7965], ["O", "1a", 0.73, 0.9197, 0.2748], ["O", "1a", 0.9067, 0.2647, 0.3438], ["O", "1a", 0.921, 0.365, 0.6512], ["O", "1a", 0.9516, 0.1076, 0.1487], ["O", "1a", 0.952, 0.1609, 0.8419]], "relaxed_in": "r²SCAN+U (U = 1.7 eV on Mn)", "starting_structure": "a calculated one from the Materials Project"}, "values": {"sites": {"Mn": {"Vzz_1e21_V_per_m2": 11.5, "asymmetry": 0.01, "isotope": "55Mn", "quadrupole_coupling_size_MHz": 91.9, "highest_NQR_line_MHz": 27.6}, "Nb1": {"Vzz_1e21_V_per_m2": -4.3, "asymmetry": 0.78, "Vzz_axis": "at 13° to its shortest bond (to O)", "isotope": "93Nb", "quadrupole_coupling_size_MHz": 33.3, "highest_NQR_line_MHz": 5.26}, "Nb2": {"Vzz_1e21_V_per_m2": -3.21, "asymmetry": 0.19, "Vzz_axis": "towards a neighbouring O", "isotope": "93Nb", "quadrupole_coupling_size_MHz": 24.9, "highest_NQR_line_MHz": 4.13}, "Nb3": {"Vzz_1e21_V_per_m2": 3.74, "asymmetry": 0.36, "Vzz_axis": "at 79° to its shortest bond (to O)", "isotope": "93Nb", "quadrupole_coupling_size_MHz": 29.0, "highest_NQR_line_MHz": 4.78}, "P1": {"Vzz_1e21_V_per_m2": -3.33, "asymmetry": 0.18}, "P2": {"Vzz_1e21_V_per_m2": -2.34, "asymmetry": 0.53}, "P3": {"Vzz_1e21_V_per_m2": -3.37, "asymmetry": 0.32}, "P4": {"Vzz_1e21_V_per_m2": -4.05, "asymmetry": 0.11}, "P5": {"Vzz_1e21_V_per_m2": -1.79, "asymmetry": 0.7}, "P6": {"Vzz_1e21_V_per_m2": -3.98, "asymmetry": 0.3}, "O1": {"Vzz_1e21_V_per_m2": 11.2, "asymmetry": 0.24, "isotope": "17O", "quadrupole_coupling_size_MHz": 6.94, "highest_NQR_line_MHz": 2.06}, "O2": {"Vzz_1e21_V_per_m2": 9.36, "asymmetry": 0.09, "isotope": "17O", "quadrupole_coupling_size_MHz": 5.79, "highest_NQR_line_MHz": 1.74}, "O3": {"Vzz_1e21_V_per_m2": 9.1, "asymmetry": 0.13, "isotope": "17O", "quadrupole_coupling_size_MHz": 5.63, "highest_NQR_line_MHz": 1.68}, "O4": {"Vzz_1e21_V_per_m2": 10.0, "asymmetry": 0.06, "isotope": "17O", "quadrupole_coupling_size_MHz": 6.2, "highest_NQR_line_MHz": 1.86}, "O5": {"Vzz_1e21_V_per_m2": 9.81, "asymmetry": 0.1, "isotope": "17O", "quadrupole_coupling_size_MHz": 6.08, "highest_NQR_line_MHz": 1.82}, "O6": {"Vzz_1e21_V_per_m2": 10.0, "asymmetry": 0.03, "isotope": "17O", "quadrupole_coupling_size_MHz": 6.19, "highest_NQR_line_MHz": 1.86}, "O7": {"Vzz_1e21_V_per_m2": 9.49, "asymmetry": 0.13, "isotope": "17O", "quadrupole_coupling_size_MHz": 5.87, "highest_NQR_line_MHz": 1.76}, "O8": {"Vzz_1e21_V_per_m2": 9.33, "asymmetry": 0.14, "isotope": "17O", "quadrupole_coupling_size_MHz": 5.78, "highest_NQR_line_MHz": 1.73}, "O9": {"Vzz_1e21_V_per_m2": 9.52, "asymmetry": 0.06, "isotope": "17O", "quadrupole_coupling_size_MHz": 5.89, "highest_NQR_line_MHz": 1.77}, "O10": {"Vzz_1e21_V_per_m2": 9.41, "asymmetry": 0.09, "isotope": "17O", "quadrupole_coupling_size_MHz": 5.82, "highest_NQR_line_MHz": 1.74}, "O11": {"Vzz_1e21_V_per_m2": 9.97, "asymmetry": 0.12, "isotope": "17O", "quadrupole_coupling_size_MHz": 6.17, "highest_NQR_line_MHz": 1.85}, "O12": {"Vzz_1e21_V_per_m2": 9.05, "asymmetry": 0.09, "isotope": "17O", "quadrupole_coupling_size_MHz": 5.6, "highest_NQR_line_MHz": 1.68}, "O13": {"Vzz_1e21_V_per_m2": 9.29, "asymmetry": 0.15, "isotope": "17O", "quadrupole_coupling_size_MHz": 5.75, "highest_NQR_line_MHz": 1.72}, "O14": {"Vzz_1e21_V_per_m2": 9.51, "asymmetry": 0.04, "isotope": "17O", "quadrupole_coupling_size_MHz": 5.89, "highest_NQR_line_MHz": 1.77}, "O15": {"Vzz_1e21_V_per_m2": 9.92, "asymmetry": 0.05, "isotope": "17O", "quadrupole_coupling_size_MHz": 6.14, "highest_NQR_line_MHz": 1.84}, "O16": {"Vzz_1e21_V_per_m2": 9.0, "asymmetry": 0.08, "isotope": "17O", "quadrupole_coupling_size_MHz": 5.57, "highest_NQR_line_MHz": 1.67}, "O17": {"Vzz_1e21_V_per_m2": 9.41, "asymmetry": 0.11, "isotope": "17O", "quadrupole_coupling_size_MHz": 5.83, "highest_NQR_line_MHz": 1.74}, "O18": {"Vzz_1e21_V_per_m2": 9.12, "asymmetry": 0.01, "isotope": "17O", "quadrupole_coupling_size_MHz": 5.65, "highest_NQR_line_MHz": 1.69}, "O19": {"Vzz_1e21_V_per_m2": 9.32, "asymmetry": 0.1, "isotope": "17O", "quadrupole_coupling_size_MHz": 5.77, "highest_NQR_line_MHz": 1.73}, "O20": {"Vzz_1e21_V_per_m2": 9.74, "asymmetry": 0.08, "isotope": "17O", "quadrupole_coupling_size_MHz": 6.03, "highest_NQR_line_MHz": 1.81}, "O21": {"Vzz_1e21_V_per_m2": 9.63, "asymmetry": 0.03, "isotope": "17O", "quadrupole_coupling_size_MHz": 5.96, "highest_NQR_line_MHz": 1.79}, "O22": {"Vzz_1e21_V_per_m2": 9.44, "asymmetry": 0.09, "isotope": "17O", "quadrupole_coupling_size_MHz": 5.84, "highest_NQR_line_MHz": 1.75}, "O23": {"Vzz_1e21_V_per_m2": 11.1, "asymmetry": 0.22, "isotope": "17O", "quadrupole_coupling_size_MHz": 6.89, "highest_NQR_line_MHz": 2.05}, "O24": {"Vzz_1e21_V_per_m2": 9.45, "asymmetry": 0.11, "isotope": "17O", "quadrupole_coupling_size_MHz": 5.85, "highest_NQR_line_MHz": 1.75}}}, "ground_state": {"method": "r²SCAN+U", "program": "dft", "energy_above_hull_meV_per_atom": 0, "magnetic_order": "ferromagnetic", "kind_of_order_is_decided_in_this_method": false}, "notes_on_the_results": {"notes": ["By Löwdin's projections, Nb1's d orbitals hold 2.88 electrons, and dxy + dx²−y² − (dxz + dyz)/2 − dz² is −0.02, with z along the axis of Vzz; Nb2's d orbitals hold 2.88 electrons, and dxy + dx²−y² − (dxz + dyz)/2 − dz² is −0.02, with z along the axis of Vzz; Nb3's d orbitals hold 2.89 electrons, and dxy + dx²−y² − (dxz + dyz)/2 − dz² is +0.03, with z along the axis of Vzz. These counts move charge from anions to cations, so they compare only between sites with like neighbours, and to about 0.03 electron. A positive imbalance makes Vzz more positive, but uneven p orbitals, which aren't counted, often outweigh it.", "The remaining notes are on the crystal's structure and ground state.", "The crystal's relaxation began in space group R3 with 34 atoms in the primitive cell, and didn't keep that symmetry.", "The magnetic order is undecided, since the lowest states are too close to rank with confidence. The spins lie 8.6 Å or more apart and hardly couple, so they would be paramagnetic at all but the lowest temperatures.", "The gap depends on the order: in r²SCAN+U and on the same k-points, another state, with opposed spins and no net moment, has a gap that is 0.09 eV wider.", "The electrons with a U may settle in several states, and this is the lowest that a search found in this cell."]}, "run_times": {"this_property": ["r²SCAN+U single point with electric field gradients (34 atoms, 120 k-points, spin-polarised): 2.2 min on 16 vCPUs (AMD EPYC).", "r²SCAN+U single point (34 atoms, 120 k-points, spin-polarised): 2.8 min on 16 vCPUs (AMD EPYC).", "Together these used 80 vCPU-minutes."]}}